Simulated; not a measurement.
{"formula": "YWO4", "space_group": "Cmmm", "property": "magnetic ground state among collinear orders", "method": {"name": "r²SCAN+U (U = 3 eV on W)", "program": "dft", "known_error": "On oxides and halides with a U in our tests, it told rightly whether a magnet has a net moment or is an antiferromagnet in 158 of 184, missed measured ordered moments by 0.3 μB on average, and gave an order to 10 of 11 that really have none. Its competing phases and elements may have used one too. Put on one zero, their energies agreed within 0.13 meV per atom in nine of ten, but about one magnetic run in fifty ended in another state."}, "notes": ["The moments are spins alone, and a site's is that within a sphere whose radius is about 0.4 of its atom's shortest bond. That holds only a third to three quarters of a 4d or 5d ion's spin.", "A label such as O2 counts that element's sites, in the structure's order.", "The values with spin–orbit coupling rest on a further run, with no atom moved and the spins started along c. All the others leave it out.", "The gap in r²SCAN+U may be too narrow, but a U on Mo or W can also open a gap in a crystal that is really a metal.", "The magnetic orders were compared without spin–orbit coupling, which is strong on W, and can change which is lowest.", "A U can give moments to a compound with one d electron that really has none, as it does the metal SrVO₃, and VO₂, whose ions really pair."], "caution": "Some of these results are doubtful; see the notes after them.", "values": {"magnetic_order": "antiferromagnetic", "kind_of_order_is_decided_in_this_method": true, "net_moment_μB_per_formula_unit": 0.0, "site_moments_μB": {"W": [0.44, -0.44], "O2": [0.03, -0.03]}, "with_spin_orbit": {"sizes_of_spin_moments_μB": {"W": 0.43}}, "without_it_on_the_same_k_points": {"sizes_of_spin_moments_μB": {"W": 0.44}}, "list_of_orders": [{"order": "the ground state's order (spins opposed in none of the W–W pairs at 3.31 Å, half at 4.87 Å, none at 6.79 Å and all at 6.98 Å)", "energy_meV_per_magnetic_atom": -0.7}, {"order": "spins opposed in none of the W–W pairs at 3.31 Å, half at 4.87 Å, all at 6.79 Å and all at 6.98 Å", "energy_meV_per_magnetic_atom": -0.7}, {"order": "spins opposed in none of the W–W pairs at 3.31 Å, 1/4 at 4.87 Å, half at 6.79 Å and half at 6.98 Å", "energy_meV_per_magnetic_atom": -0.3}, {"order": "parallel spins", "energy_meV_per_magnetic_atom": 0}, {"order": "spins opposed in all of the W–W pairs at 3.31 Å, half at 4.87 Å, all at 6.79 Å and all at 6.98 Å", "energy_meV_per_magnetic_atom": 29}]}, "structure": {"cell": {"a": 6.79, "b": 6.983, "c": 3.308}, "sites": [["Y", "2a", 0, 0, 0], ["W", "2c", 0.5, 0, 0.5], ["O", "4h", 0.2215, 0, 0.5], ["O", "4i", 0, 0.3241, 0]], "relaxed_in": "r²SCAN+U (U = 3 eV on W)", "starting_structure": "a calculated one from the Alexandria database"}, "ground_state": {"method": "r²SCAN+U", "program": "dft", "energy_above_hull_meV_per_atom": 74}, "notes_on_the_results": {"notes": ["By their coarse meshes of k-points, the list's energies can be several meV off.", "One compound that might be among its lowest competing phases, W₈O₂₁ (from the Materials Project, space group Pbam, with 116 atoms in its primitive cell), went uncalculated, so the energy above the hull may be too low.", "Another structure of this formula, one built by analogy in space group P2/c, lies 70 meV per atom below the crystal.", "Spins are parallel out to 3.31 Å, and opposed in half of the W–W pairs at 4.87 Å and in half at 5.89 Å. The spins form (010) layers 3.5 Å apart, two up and two down.", "This is the lowest state found from 13 collinear starts. The list's distances and energies, per W, are from rougher runs with fewer k-points, on the structure relaxed from parallel spins. With the full k-points, and relaxed only where that promised a gain, this state lies 0.7 meV per W below parallel spins. Relaxing this order promised next to no gain, so its structure is the one to which the parallel start relaxed. The list leaves out further states, from 0.0 up.", "The electrons with a U may settle in several states, and this is the lowest that a search found in this cell.", "A U works against bonds between atoms of Mo or W, and favours moments in their place: in our tests with r²SCAN, it removed the pairs of MoO₂'s measured structure, and took the real La₂Mo₂O₇ from 9 to 67 meV per atom above the hull. Here such atoms have moments and lie near enough to bond, so those moments, the structure and any gap may be false, and the crystal may seem more stable than it is."]}}